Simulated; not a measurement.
{"formula": "CaNpP2", "space_group": "R-3m", "property": "optical response and colour of a metal", "method": {"name": "r²SCAN", "program": "dft", "known_error": "In our tests on 21 metals, its reflectance near 633 nm missed the measured one by 4 percentage points in the median, but by 19 to 28 in copper, TiN and AuAl₂, and in an earlier test by 38 in VN."}, "notes": ["The spectrum is that of independent particles, without local fields or spin–orbit coupling. The free electrons' damping isn't calculated, but taken as 0.1 eV. The transitions between bands are smeared by 0.1 eV, and their lifetimes, which would smooth peaks and dips, are left out.", "A reflectance is a flat surface's at normal incidence, and the colour is that of its mirror reflection in daylight. They and ε are means over polarisations. The film is free-standing and has that mean ε, and the sunlight is AM1.5G. The sphere is far smaller than the wavelength, and a value for a range is a mean over photon energy. The dip is the lowest clear local minimum from 390 to 750 nm, and its place is only rough.", "These are the figures of the magnetic order that is given, and can change much with that order. The plasma energy and colour can be far off if the moments are false. Correlation, which makes the electrons of a narrow f band heavier, is left out, so the real plasma energies are probably lower. r²SCAN misplaces the f levels of Np, so the transitions from or to them are unreliable.", "The lowest plasmon is taken as the first energy at which ε₁ rises through zero with an ε₂ under 2, or under 5 if that zero is sharp. The strongest peak of energy loss can lie far higher. Over 8 eV ε₁ often grazes zero, so the plasmon can be many eV wide, and another zero could have counted. Its energy hasn't been tested against measurement.", "The remaining notes are on the crystal's structure and ground state.", "A partly filled 5f shell has several states in r²SCAN, and a calculation can end in one that is up to 0.1 eV per atom above the lowest, with another gap and another ranking of the magnetic orders. In our tests, r²SCAN's volumes for metals with moments on uranium, plutonium or americium ran from 6% too small to 15% too large.", "The ground state's moments on neptunium are the spins alone, without the orbital moments that spin–orbit coupling brings. The real moments on neptunium, and their order, may be quite different, and in many such metals they vanish.", "DFT can miss strong correlation in the 5f bands of neptunium, so the real states at the Fermi level may be quite different.", "r²SCAN can give a metal moments that are too large, or that the real one lacks, and can choose the wrong order."], "caution": "The crystal's structure or ground state is in some doubt; see the notes after the results.", "structure": {"cell": {"a": 4.067, "c": 20.133}, "sites": [["Ca", "3a", 0, 0, 0], ["Np", "3b", 0, 0, 0.5], ["P", "6c", 0, 0, 0.2431]], "relaxed_in": "r²SCAN", "starting_structure": "a calculated one from the Alexandria database"}, "values": {"unscreened_plasma_energy_of_free_electrons_eV": 2.2, "least_unscreened_plasma_energy_over_polarisations_eV": 0.16, "polarisation_of_plasmon_and_onset": "across c", "lowest_plasmon_eV": 16.33, "interband_onset_eV": null, "reflectance_percent": {"450 nm": 39, "550 nm": 35, "633 nm": 35, "650 nm": 35}, "permittivity_at_633_nm": {"ε1": 8.4, "ε2": 8.9}, "dip_in_reflectance": {"wavelength_nm": 580, "reflectance_percent": 34}, "interband_ε2": {"0.5 eV": 4.7, "0.75 eV": 3.5, "1 eV": 3.8, "1.25 eV": 4.8, "1.5 eV": 6.1, "2 eV": 8.7, "3 eV": 9.6, "5 eV": 5.6}, "colour_CIELAB": {"L*": 66, "a*": 1, "b*": -4, "C*": 4}, "sunlight_absorbed_by_an_opaque_piece_percent": 65, "daylight_through_a_10_nm_film_percent": 42, "width_of_hyperbolic_range_eV": 0.29, "absorption_of_a_small_sphere_in_water_um2_per_um3": {"400 to 700 nm": 13, "700 to 1350 nm": 3.8}, "mean_interband_ε2_from_800_to_2500_nm": 4.4}, "ground_state": {"method": "r²SCAN", "program": "dft", "energy_above_hull_meV_per_atom": 7, "magnetic_order": "antiferromagnetic", "kind_of_order_is_decided_in_this_method": false}, "notes_on_the_results": {"notes": ["The free electrons' plasma energy is 2.20 eV (2.7 across c and 0.2 along c). The plasmon is given for light polarised across c, where the crystal conducts best. That polarisation's ε₁ first rises through zero at 0.76 eV, but with an ε₂ of 5.2 that is too damped to count as a plasmon. The lowest zero that is sharp, or has little loss, is the plasmon at 16.33 eV.", "Up to 8 eV, the mean ε₂ of the transitions between bands has local peaks of 10 at 1.7 eV, 12 at 2.8 eV and 9.0 at 6.2 eV. For light polarised across c, the ε₂ of the transitions between bands is already over 1 at 0.3 eV, the lowest energy that is looked at, so no onset is given. A clear window, in which it stays under 1 just above the plasmon, is looked for only where the plasmon lies under 5 eV.", "At 633 nm, depending on the polarisation, it reflects 37% across c and 32% along c, a contrast of 4 points by the unrounded values.", "Between 0.5 and 5 eV, a small sphere of it in water absorbs with its most prominent peak at 4.00 eV, where its cross-section for each volume is 41 μm² per μm³ and ε is 1.1 + 5.5i for the polarisation that absorbs most. The sphere's plasmon needs ε₁ near −3.5 and a small ε₂.", "From 0.3 eV, the lowest energy that is looked at, to 0.59 eV the crystal is hyperbolic: ε₁ is negative for one polarisation and positive for another, and in both larger in size than ε₂. The loss matters least at 0.31 eV, where ε is −56 + 29i across c and 14 + 1.3i along c. Its upper end is set by the negative ε₁, and just beyond it ε is −8.0 + 8.1i across c.", "The remaining notes are on the crystal's structure and ground state.", "The magnetic order is undecided, since the lowest states are too close to rank with confidence.", "Spin–orbit coupling takes the ground state's density of states at the Fermi level from 0.30 to 0.53 per eV per atom. So large a change may come from a sharp peak, and is then unreliable."]}, "run_times": {"this_property": ["r²SCAN single point with independent-particle optics (8 atoms, 1,024 k-points, 88 empty bands, k·p interpolation between the k-points, spin-polarised): 15 min on 16 vCPUs (Intel Xeon)."]}}